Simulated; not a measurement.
{"formula": "Mg5TiZn6", "space_group": "Cmmm", "property": "surface energy and work function", "of": {"face": "(1 0 0)", "termination": "Mg5TiZn6, with Mg5TiZn6 at 2.24 Å beneath it as cut"}, "method": {"name": "r²SCAN on a slab", "program": "dft", "known_error": "In our r²SCAN tests, work functions were 0.2 eV too low on average and up to 0.7 (37 faces of 16 crystals), and five elements' mean surface energies within 21% of measurement; compounds' are untested."}, "notes": ["The surface stress is rough: in our test on one face of a metal, it went from 0.8 to 1.9 N/m with the mesh and the thickness.", "The cut breaks 22.2 Mg–Zn (2.75 to 2.83 Å), 13.3 Zn–Zn (3.15 to 3.28 Å), 8.9 Mg–Mg (3.10 to 3.24 Å), 4.4 Mg–Ti (3.17 Å) and 4.4 Ti–Zn (2.78 Å) bonds per nm², for the two new faces together.", "The slab is bare and stoichiometric. A learned potential (PET-OMat) chose its cut and starting positions, from which r²SCAN relaxed it. A reconstruction may have been missed, and no other thickness was tried."], "structure": {"cell": {"a": 4.485, "b": 13.635, "c": 6.608}, "sites": [["Mg", "2a", 0, 0, 0], ["Mg", "4i", 0, 0.3285, 0], ["Mg", "4j", 0, 0.336, 0.5], ["Ti", "2d", 0, 0, 0.5], ["Zn", "4l", 0, 0.5, 0.2515], ["Zn", "8n", 0, 0.1621, 0.2603]], "relaxed_in": "r²SCAN", "starting_structure": "a calculated one from the Alexandria database", "slab": {"atoms": 60, "thickness_A": 11.2, "surface_cell": {"a": 6.61, "b": 13.63, "gamma": 90.0}}}, "values": {"surface_energy_J_per_m2": 0.96, "work_function_eV": 4.01, "tensile_surface_stress_averaged_over_directions_N_per_m": 1.7, "outer_atoms_move_out_from_slab_middle_A": {"Mg": {"least": 0.15, "greatest": 0.27}, "Ti": -0.26, "Zn": {"least": -0.2, "greatest": 0.05}}}, "ground_state": {"method": "r²SCAN", "program": "dft", "energy_above_hull_meV_per_atom": 64, "magnetic_order": "none"}, "run_times": {"this_property": ["The learned potential PET-OMat, first guess at the structure, which DFT may not use (12 atoms): 6 s on 4 vCPUs (AMD EPYC).", "The learned potential PET-OMat, screening and relaxations of candidate slabs, 3 runs (at most 96 atoms): from 46 s (1 face) to 6.6 min (14 faces) on 16 vCPUs (AMD EPYC), summing to 9.1 min.", "r²SCAN relaxation in a fixed cell, 4 runs (cell with vacuum): from 16 s (24 atoms, 54 k-points, 5 steps) to 1.9 min (24 atoms, 81 k-points, 4 steps) on 16 vCPUs, summing to 4.3 min.", "r²SCAN single point, 8 runs: from 16 s (12 atoms, 1,040 k-points) to 1.9 min (60 atoms, 36 k-points, cell with vacuum) on 16 vCPUs, summing to 7.9 min.", "Together these used 5.7 vCPU-hours.", "These runs were for 4 cuts of its faces together."]}}